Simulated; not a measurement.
{"formula": "Ga2S3", "space_group": "P6_1", "property": "effective masses", "method": {"name": "r²SCAN without spin–orbit coupling or phonons, as the bare bands' conductivity masses, averaged over each edge's carriers at 300 K", "program": "The DFT code and BoltzTraP2 26.3.1", "known_error": "In our tests against HSE06 with spin–orbit coupling, r²SCAN's mean masses were 8% off for the electrons of 12 semiconductors and 13% off for the holes of nine, which were mostly too light."}, "notes": ["A carrier's mass is the harmonic mean over directions.", "The distance to the next band is the least at one k-point, among the states within 0.1 eV of the edge.", "The remaining notes are on the crystal's structure and ground state.", "The gap in r²SCAN is typically 20 to 30% too narrow, by our tests."], "structure": {"cell": {"a": 6.476, "c": 18.141}, "sites": [["Ga", "6a", 0.0055, 0.3313, 0], ["Ga", "6a", 0.018, 0.3641, 0.6636], ["S", "6a", 0.0012, 0.3455, 0.8721], ["S", "6a", 0.0149, 0.3341, 0.5363], ["S", "6a", 0.0129, 0.6743, 0.7112]], "relaxed_in": "r²SCAN", "starting_structure": "a calculated one from the Materials Cloud three-dimensional crystals database, as copied in the data set Massive Atomic Diversity"}, "values": {"electron_mass_mₑ": 0.3, "electron_masses_by_direction_mₑ": {"in the ab plane": 0.36, "along c": 0.23}, "electron_density_of_states_mass_mₑ": 0.3, "effective_density_of_conduction_states_at_300_K_per_cm3": 4.1e+18, "conduction_bottom_at": "Γ", "distance_to_the_next_conduction_band_eV": 0.43, "hole_mass_mₑ": 1.6, "hole_masses_by_direction_mₑ": {"in the ab plane": 7.4, "along c": 0.63}, "hole_density_of_states_mass_mₑ": 2.8, "effective_density_of_valence_states_at_300_K_per_cm3": 1.2e+20, "valence_top_at": "Γ", "distance_to_the_next_valence_band_eV": 0.17}, "ground_state": {"method": "r²SCAN", "program": "dft", "energy_above_hull_meV_per_atom": 0, "magnetic_order": "none"}, "run_times": {"this_property": ["r²SCAN single point with band energies, 6 runs (30 atoms, 32 k-points): from 15 s (bands at 18 k-points) to 7.4 min (bands at 320 k-points) on 16 vCPUs (AMD EPYC), summing to 20 min.", "BoltzTraP2, band interpolation and Boltzmann transport (30 atoms, 5 bands, 612 irreducible k-points): 15 s on 4 vCPUs (AMD EPYC).", "Together these used 5.4 vCPU-hours."]}}